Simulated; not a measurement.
{"step": "Ta(NH)F4* + H* → Ta(NH)F3* + HF*", "face": "ε-TaN(10-11)", "about": "Part of a network of reactions for the thermal atomic layer deposition of TaN on itself. The slab was cut from the crystal at rev-vdW-DF2's lattice (a = 5.210, c = 2.913 Å), and is 9.2 Å thick, with its lowest 58% of atoms held and N outermost. In rev-vdW-DF2 it had the lowest surface energy of 12 endings with the film's own formula, of 4 low-index faces that aren't polar, each in its smallest cell. In rev-vdW-DF2's tests of this slab with Cl, CO and an adatom, a finer k-mesh than the energies' moved an energy of adsorption by up to 0.02 eV (0.7%), a wider cell (where the site was the same) by 0.006 eV (0.3%), and more held layers by 0.03 eV (1.1%), where the percentages are of those energies' mean size. Vibrations are taken on a rigid slab, so by the reduced mass the stretch of a bond to one of its N, other than H's, can be a quarter or more too low. The film is taken to be this form of the crystal, though it may grow in another, or be amorphous.", "method": "Plane-wave PAW DFT in our DFT code. rev-vdW-DF2 made the structures and vibrations, from starts that learned potentials proposed, and r²SCAN+rVV10, optB88-vdW and RPBE are single points on those structures. optB88-vdW is close kin to rev-vdW-DF2, so their agreement shows little, and RPBE has no dispersion, so it binds large fragments too weakly. A star marks what is adsorbed. Each fragment is alone in its cell on a clean face, where a film that grows is crowded and rough. Energies are electronic, with no zero-point energy unless they say so. The slab is Ta48N48, with its lowest 56 atoms held, in a cell of 1.12 nm² by 25 Å, with a dipole correction. Its k-mesh is 2×2 shifted for structures and 3×3 shifted for energies, which are extrapolated from a Gaussian smearing of 0.2 eV. Each energy had a search for lower electronic states. rev-vdW-DF2's also tested for a magnet, and the other methods have spin only where it found one. Wavenumbers are with the slab held still, so by the reduced mass the stretch of a bond to one of its atoms is too low, by up to about half where that atom is much the lighter. Reactants and products are each at their lowest found, and apart, from runs that aren't among those timed here. Atoms count as bonded within 1.22 times the sum of their covalent radii plus 0.1 Å, and hollows of different stacking aren't told apart.", "search": "The learned potential PET-MAD began 36 scans and 80 guesses with the bonds half made, and refined the lowest, which it also tried at 24 other places. Another learned potential climbed from 32 copies of the lowest tops. DFT tried 1 of the lowest paths, and a lower one may exist. Moves between sites and conformers are taken to be faster than the step. One calculator jumped between all these structures, which is the likely cause of any warning on its trajectory's energy.", "known_errors": ["Against 15 barriers of small molecules on Ru, Rh, Ir and NiAl, derived from measurements (three are those of functionals that match molecular beams, one of them RPBE), the mean absolute error was 0.41 eV (46% of the mean size) in rev-vdW-DF2, 0.50 (55%) in r²SCAN+rVV10, 0.35 (39%) in optB88-vdW and 0.16 (18%) in RPBE. On average rev-vdW-DF2 put the 7 from the gas 0.56 eV (77%) too low, the 5 splittings on the surface 0.29 eV (31%) too low and the 3 recombinations 0.28 eV (22%) too high. In rev-vdW-DF2, 29 differences between them of over 0.2 eV (0.87 on average) were 58% off, and 86% had the right sign. So rev-vdW-DF2 missed our pass mark (0.2 eV and 25%, with differences under 50% off and 85% right in sign). RPBE met it. Trends between faces are barely tested. No measured case had a halogen, a precursor or a large ligand, or was on Mo or a silicide.", "In all 26 whole reactions that were checked against tabulated enthalpies (of metal halides, carbonyls and RuO₄), all four methods put the way from the gaseous precursor to the film too far uphill, by a mean 1.6 to 1.9 eV a molecule (47% to 57% of the mean size). Their spread doesn't show this error, and how it's shared among the steps is unknown.", "A random 162 steps were searched again on PET-MAD alone, about three times as hard and from another seed. In rev-vdW-DF2 its top was over 0.1 eV lower (about 14% of a typical barrier) in 24, and that much higher in 11. Only 10 of the lower ones were converged saddles that lead to the products, and those were at most 0.5 eV lower.", "As a test of the program alone, VASP made r²SCAN+rVV10 single points on the same structures for 1099 steps of smaller fragments without spin. Its barriers differed from our DFT code's by a mean 0.004 eV (0.6% of their mean size), and by at most 0.03."], "outcome": "On the lowest proposed path DFT couldn't converge this step's saddle, so the barrier is only an estimate, which may be too high or too low. The top is no stationary point: DFT relaxed it with its reacting coordinates held where PET-MAD's path was highest, and with springs on any other bond within the adsorbate that was about to part. ", "in_rev-vdW-DF2": {"apart": {"Ta(NH)F4*": "Ta to 1 N and 2 Ta; F to 1 Ta (×2); N to 2 Ta", "H*": "H to 2 Ta", "Ta(NH)F3*": "Ta to 1 N and 4 Ta; F to 1 Ta; N to 2 Ta"}, "at_the_top": {"bonds_to_the_slab_Å": {"Ta1–N(s)": [2.08, 2.14], "Ta1–Ta(s)": [2.75, 3.33, 3.38, 3.46], "F2–Ta(s)": [2.42], "F5–Ta(s)": [2.18, 2.64], "N6–Ta(s)": [2.18, 2.27]}, "own_bonds_Å": {"Ta1–F2": 1.99, "Ta1–F4": 1.9, "Ta1–F5": 2.2, "Ta1–N6": 2.02, "N6–H7": 1.04, "F3–H8": 0.98}, "bader_charge_e": -0.61, "bader_charges_e": {"Ta1": 2.65, "F2": -0.71, "F3": -0.74, "F4": -0.65, "F5": -0.77, "N6": -1.42, "H7": 0.34, "H8": 0.68}, "work_function_eV": {"clean": 4.28, "with_it": 4.76}, "d_band_centre_of_the_bonded_atoms_when_clean_eV": 0.92, "largest_move_of_a_slab_atom_Å": 0.15, "wavenumbers_cm-1": "72i 71 86 98 121 140 154 181 184 208 218 297 342 367 402 484 520 600 628 697 808 837 2873 3202", "structure_Å": "Ta1 0.00 0.00 1.13; F2 0.85 1.77 1.46; F3 3.29 0.64 2.07; F4 -0.27 -0.63 2.90; F5 1.81 -1.23 0.99; N6 -1.74 0.93 0.70; H7 -2.57 0.47 1.11; H8 4.04 0.94 1.52; Ta(s) -1.30 -0.06 -1.29; Ta(s) 0.74 2.59 -0.82; Ta(s) 0.70 -2.74 -0.87; N(s) 0.78 0.51 -0.79; Ta(s) 2.97 -0.09 -0.47; N(s) -0.78 -1.65 0.14; Ta(s) -2.48 2.59 -0.50"}}, "notes": ["HF* has no energy, as it relaxed to F* + H*."], "run_times": ["a search for a fragment's poses with the learned potential PET-MAD (103 atoms): 801 s on 16 vCPUs (Intel Xeon).", "a search for a step's saddles with the learned potential PET-MAD (104 atoms): 5,027 s on 16 vCPUs (Intel Xeon).", "rev-vdW-DF2 search for a saddle and its ends in our DFT code, with the learned potential PET-MAD choosing the steps, 2 runs (104 atoms): 1,286 to 8,151 s each on 16 vCPUs (AMD EPYC, Intel Xeon).", "rev-vdW-DF2 relaxation of a slab in our DFT code (96 atoms): 72 s on 16 vCPUs (AMD EPYC).", "rev-vdW-DF2 single point on a slab in our DFT code, with a search for lower electronic states, 3 runs (96 to 104 atoms): 51 to 1,028 s each on 16 vCPUs (AMD EPYC, Intel Xeon).", "r²SCAN+rVV10 single point on a slab in our DFT code, with a search for lower electronic states, 2 runs (96 to 104 atoms): 261 to 514 s each on 16 vCPUs (AMD EPYC, Intel Xeon).", "optB88-vdW single point on a slab in our DFT code, with a search for lower electronic states, 2 runs (96 to 104 atoms): 78 to 122 s each on 16 vCPUs (AMD EPYC).", "RPBE single point on a slab in our DFT code, with a search for lower electronic states, 2 runs (96 to 104 atoms): 91 to 153 s each on 16 vCPUs (AMD EPYC, Intel Xeon).", "searches for saddles and their ends with a learned potential, and not DFT (104 atoms): 30 s on one shared H100.", "rev-vdW-DF2 force constants of an adsorbate by finite differences in our DFT code, 2 runs (104 atoms): 657 to 1,578 s each on 16 vCPUs (AMD EPYC, Intel Xeon)."]}